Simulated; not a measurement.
{"formula": "AcInF6", "space_group": "Fm-3m", "property": "orbital make-up of the electronic states", "method": {"name": "r²SCAN, with Löwdin's projections of the states", "program": "our DFT code", "known_error": "In our tests on 61 crystals, our DFT code and VASP agreed within 0.05 eV on a centre and 1 point on a share nine times in ten, but another choice of orbitals often changes a share by 10 to 60% of itself, and typically moves a centre by 0.1 eV, or by 0.3 for an early metal's d and 0.7 for a metal's p."}, "notes": ["Our DFT code projects the states on free atoms' orbitals, made orthogonal by Löwdin's method, and our own script averages over energy, so counts and shares are approximate.", "A shell's centre is the mean energy of the middle 80% of its filled states, over all its element's atoms, and its marks are the means around their 10% and 90% points. Its count includes its share of the bonds, so a formally empty shell has one too.", "What a shell has below the lowest energy that is counted, as in the 2s bands of N, O and F, is left out, so its count can be short.", "Energies are from the valence-band top, and states are counted down to −12 eV, or −17 for In 5s. A shell may have gaps between its marks, so its centre is a mean and needn't be a level. Weight in a distant band can pull a mark far out, and the centre too.", "The shares of the highest filled and the lowest empty state are means over any states that are degenerate with them. Those within 0.3 eV can differ, since a flatter band nearby can outweigh that state.", "The d shell of Ac is wide enough to take in part of the neighbours' states, so its weight in the filled states can be too high.", "The f shell of Ac is empty in the free atom, so its count is mixed in from other states, and its weight in the filled states depends much on the projection.", "These states are calculated without spin–orbit coupling, which would split In 5p.", "The remaining notes are on the crystal's structure and ground state.", "The gap of a halide in r²SCAN is typically 25 to 35% too narrow, by our tests.", "With spin–orbit coupling a gap in r²SCAN is usually too narrow, so it needn't be nearer the real one than the gap without."], "caution": "Some of these results are doubtful; see the notes after them.", "values": {"filled_shells": {"In 5s": {"electrons_per_atom": 0.4, "centre_eV": -3.65, "lower_mark_eV": -3.9, "upper_mark_eV": -3.1}, "In 5p": {"electrons_per_atom": 0.5, "centre_eV": -2.09, "lower_mark_eV": -2.6, "upper_mark_eV": -1.2}, "Ac 6d": {"electrons_per_atom": 0.8, "centre_eV": -1.35, "lower_mark_eV": -2.8, "upper_mark_eV": -0.7}, "Ac 5f": {"electrons_per_atom": 0.4, "centre_eV": -0.89, "lower_mark_eV": -2.0, "upper_mark_eV": -0.4}, "F 2p": {"electrons_per_atom": 5.6, "centre_eV": -0.96, "lower_mark_eV": -2.7, "upper_mark_eV": -0.3}}, "shares_within_0.3_eV_of_the_valence_band_top_percent": {"F 2p": 94, "the rest": 6}, "shares_within_0.3_eV_of_the_conduction_band_bottom_percent": {"In 5s": 31, "F 2p": 6, "In 5p": 1, "the rest": 62}, "shares_of_the_highest_filled_state_percent": {"F 2p": 89, "Ac 5f": 1, "the rest": 10}, "shares_of_the_lowest_empty_state_percent": {"In 5s": 29, "F 2p": 5, "the rest": 66}}, "structure": {"cell": {"a": 8.988}, "sites": [["In", "4a", 0, 0, 0], ["Ac", "4b", 0.5, 0.5, 0.5], ["F", "24e", 0.2311, 0, 0]], "relaxed_in": "r²SCAN", "starting_structure": "a calculated one from the Open Quantum Materials Database"}, "ground_state": {"method": "r²SCAN", "program": "our DFT code", "energy_above_hull_meV_per_atom": 110, "magnetic_order": "none"}, "notes_on_the_results": {"notes": ["The rest of the states lies in shells that aren't named, such as most elements' outer s, or in no orbital, as between the atoms. At the conduction-band bottom it is so large that the named shells are a poor description. Most metals' empty p shells aren't projected on, so their neighbours' counts and shares take in part of that weight."]}, "run_times": {"this_property": ["Our DFT code, r²SCAN single point with density of states (8 atoms, 5×5×5 k-mesh, 11×11×11 k-mesh for the density of states): 10 s on 16 vCPUs (Intel Xeon)."]}}